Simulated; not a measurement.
{"series": "Guests put into the same voids of amorphous Ti₄₇N₃₃O₂₀, in which only the guest changes", "guest": "Al", "host": "amorphous Ti₄₇N₃₃O₂₀", "what": "One extra Al atom, put in turn into each cell's roomiest void and the roomiest that lies 4.5 Å or more from that, and the lowest way that was found out of the place in which it comes to rest. That can be the site of a host atom, which it has pushed away. These are single hops, often uphill or with neighbours moving too, and not a path across the film.", "method": "Plane-wave PAW DFT in our DFT code, in neutral cells at the host's own lattice, with a Gaussian smearing of 0.1 eV and no vibrational terms. r²SCAN relaxed the atoms to about 0.025 eV/Å, and ran climbing-image elastic bands to 0.06, at the one k-point (¼, ¼, ¼) and without the program's default test that a top has only one unstable direction. Its energies are single points with a search for lower electronic states, on a shifted 2×2×2 mesh, with a smooth cutoff centred on 540 eV, and are extrapolated to no smearing. PBEsol and RPBE have the same structures, scaled to the host's volume in that functional, with no relaxation or search of their own, so a very low barrier can come out negative. They start from r²SCAN's state, or for a foreign guest from V to Ni afresh, with a moment on it.", "search": "The learned potential PET-MAD-S 1.6 let the guest fall, up to six times, to any lower state that it found within 2 Å or behind a barrier under 0.3 eV. It then pulled it in up to 16 directions until it rested in a well 2 Å or more away, and relaxed up to six of those paths. r²SCAN ran up to four of the lowest. From r²SCAN's start, another learned potential then made bands to up to 32 points around the guest, and r²SCAN ran up to three of the lowest. Where r²SCAN met a lower start, both searches proposed again from there, for up to six rounds in all. r²SCAN's lowest band from the last start that moves the guest 1.8 Å or more is given, with any that ends in a well preferred.", "definitions": "The solution energy is the cell's with the guest, less the host's and that of an atom of the guest's element. Where the host relaxed to a lower state once the guest was taken out, that state is the reference (host_settled_by_eV). The barrier is the path's top over its start, and the top over the element is the sum of those two. Any settling of the glass along the path counts in its top and end. Where the guest's resting place includes the chief moves of a still lower state, which the same cell reached once a guest was taken out in another run, that one is the reference (host_settled_in_another_run_by_eV). An element's reference is its crystal, relaxed in each functional: face-centred cubic Al. A rate is (kT/h) exp(−barrier/kT), with that prefactor assumed, for a guest that is already at the start. It ignores the hop back, and so is no rate of diffusion. Neighbours lie within 0.45 Å of the sum of the two covalent radii. Charges and volumes are Bader's, and are null where the program warned of unstable basins at or beside the guest, and for Be, whose charges proved erratic. Moments are Hirshfeld's, and in a host that is otherwise no magnet a small one on the cell alone may be an artefact. atoms_near lists those within 3.6 Å of the guest, by their x, y and z from it in Å. band is at the one k-point, and gives each image's distance of the guest from its start in Å, and its energy in eV. Of the other bands, an unfinished one was usually stopped as too high, so its top is no saddle, and one to no well ends under 0.05 eV below its top. band's_warnings are the program's own codes. estimated_change_at_a_relaxed_volume_eV comes from the pressures and the bulk modulus, and isn't included in any value.", "lab_check": "This missed its check. It rests on three loose measurements of Cu's activation energy, with a mark of 25% on average. The last probably includes the energy of solution, and our mean top over the element is 58% under it. We found no value that we could use for amorphous Ta–N, Ta–Si–N, Ti–Si–N, W–N or a carbide. In 32 scored cases in metallic glasses the same barrier was on average 53% off, and too low in all. So these single hops' barriers and rates shouldn't be taken for those of long-range diffusion. No solution energy was checked.", "known_errors": "Sites differ, so in nitrides and carbides a case's mean solution energy has a standard error of about 0.24 eV (34% of its typical size), and its mean barrier one of 0.23 eV (18%). In other hosts those are 0.16 eV (26%) and 0.18 eV (16%). A missed path leaves a barrier too high, and a missed site leaves a solution energy too high and usually its barrier too low. A settling of the glass that no run exposed counts as binding, and leaves a solution energy too low. The later rounds of the search lowered the first round's top by over 0.1 eV in 161 of 791 voids. In 5% of hops the motion across the top is chiefly the host's, so the barrier of the guest's own step may differ. In 15 cases, a search twice as hard from another seed moved 90 solution energies by a mean of 0.24 eV (31% of their mean size): 22 down and 14 up by over 0.1 eV, and at worst by 2.0. It moved 88 barriers by a mean of 0.29 eV (22% of their mean size): 22 down and 24 up by over 0.1 eV, and at worst by 2.5. It moved those 15 cases' mean barriers by a mean of 0.16 eV (12% of their mean size). Going from the one k-point to the mesh moved 1309 barriers of voids and vacancies by a mean of 0.05 eV (5% of their mean size), and a 3×3×3 mesh then moved 16 voids' barriers by a mean of 0.02 eV (1% of their mean size). VASP's r²SCAN, on the same structures, differed from 23 barriers by a mean of 0.005 eV (0.5% of their mean size). The test of a top's order left 13 voids' barriers unchanged, 12 of them in metallic glasses. Three more, in trial cells of nitrides, gave no comparison, as the repeat found a lower start. No larger cell was tried.", "the_host": {"cells": "3 periodic cells with no surface, chosen from four or five for a low energy and no strong Bragg peak, though so small a cell can be partly ordered or demixed. Learned potentials quenched them from the melt (NEP89, under 1 GPa, at about 400 K/ps; PET-MAD-S 1.6 at about 700 K/ps), with springs to keep hot anions from pairing. The learned PET-MAD-S 1.6 annealed each briefly and kept whichever of 400 or more local disturbances, swaps of unlike atoms among them, lowered it, and r²SCAN relaxed it to about zero stress. Such a glass can still settle further, and a deposited film can be more porous, less pure or crystalline.", "atoms_in_a_cell": {"N": 40, "O": 24, "Ti": 56}, "in_r²SCAN_without_spin": {"density_g_cm3": 4.66, "one_cell's_rough_bulk_modulus_GPa": 180, "states_at_the_Fermi_level_per_eV_and_atom": 0.39, "mean_Bader_charges_e": {"N": -1.72, "O": -1.32, "Ti": 1.79}}}, "over_the_voids": {"solution_energy_eV": {"count": 6, "mean": {"r²SCAN": 0.08, "PBEsol": -0.1, "RPBE": 0.44}, "r²SCAN's_range": [-0.59, 0.81], "r²SCAN's_standard_error": 0.22, "methods'_agreement_beyond_0.05_eV": {"on_each_member's_sign": {"agree": 5, "disagree": 1}, "on_each_pair's_order": {"agree": 13, "disagree": 1, "too_close_to_tell": 1}}}, "barrier_eV": {"count": 6, "mean": {"r²SCAN": 1.2, "PBEsol": 1.12, "RPBE": 1.06}, "r²SCAN's_range": [1.62], "r²SCAN's_standard_error": 0.12, "methods'_agreement_beyond_0.05_eV": {"on_each_member's_sign": {"agree": 6, "disagree": 0}, "on_each_pair's_order": {"agree": 13, "disagree": 0, "too_close_to_tell": 2}}}, "top_over_the_element_eV": {"count": 6, "mean": {"r²SCAN": 1.28, "PBEsol": 1.02, "RPBE": 1.5}, "r²SCAN's_range": [0.3, 2.2], "r²SCAN's_standard_error": 0.29, "methods'_agreement_beyond_0.05_eV": {"on_each_member's_sign": {"agree": 6, "disagree": 0}, "on_each_pair's_order": {"agree": 13, "disagree": 0, "too_close_to_tell": 2}}}}, "voids": [{"cell": 1, "solution_energy_eV": {"r²SCAN": -0.46, "PBEsol": -0.6, "RPBE": -0.17}, "barrier_eV": {"r²SCAN": 1.19, "PBEsol": 1.07, "RPBE": 0.96}, "top_over_the_element_eV": {"r²SCAN": 0.73, "PBEsol": 0.47, "RPBE": 0.79}, "end_over_start_eV": {"r²SCAN": 0.08, "PBEsol": -0.15, "RPBE": 0.13}, "log10_of_the_hop's_rate_per_s": {"100 °C": {"r²SCAN": -3.2, "PBEsol": -1.6, "RPBE": -0.1, "spread": 3.1}, "400 °C": {"r²SCAN": 4.2, "PBEsol": 5.1, "RPBE": 6.0, "spread": 1.8}}, "host_settled_by_eV": {"r²SCAN": 0.24}, "in_r²SCAN": {"start's_distance_from_the_void_Å": 2.3, "at_the_start": {"neighbours": {"N": {"count": 3, "shortest_Å": 1.85, "mean_Å": 1.88}, "O": {"count": 1, "shortest_Å": 1.76, "mean_Å": 1.76}, "Ti": {"count": 4, "shortest_Å": 2.73, "mean_Å": 2.93}}, "charge_e": 2.51, "volume_Å³": 3.7, "moment_μB": 0.0, "cell's_moment_μB": 0.4, "atoms_near": "O 0.81 1.02 -1.18; N 0.16 0.91 1.60; N -1.84 -0.22 -0.37; N 0.46 -1.83 -0.26; Ti -1.56 -2.24 0.08; Ti -1.74 1.58 1.55; Ti 1.44 -0.32 -2.54; N 2.90 -0.60 -1.10; Ti 0.84 -2.57 1.77; N -1.16 -2.54 1.88; Ti 0.87 0.27 3.28; Ti 2.96 1.37 -1.06; Ti 0.89 3.21 0.91; O -2.60 -0.13 2.29; N -1.12 3.26 0.55; Ti 2.41 -2.47 -0.63; Ti -3.49 -0.18 0.49"}, "host_atoms_displaced_over_1_Å_at_the_start": {"N": 1, "O": 2, "Ti": 1}, "rise_in_the_cell's_pressure_on_insertion_GPa": 2.04, "estimated_change_at_a_relaxed_volume_eV": {"solution_energy": 0.02, "barrier": 0.02}, "at_the_top": {"neighbours": {"N": {"count": 2, "shortest_Å": 1.86, "mean_Å": 1.96}, "O": {"count": 1, "shortest_Å": 1.83, "mean_Å": 1.83}, "Ti": {"count": 8, "shortest_Å": 2.65, "mean_Å": 2.97}}, "charge_e": 1.69, "volume_Å³": 9.0, "moment_μB": 0.0, "cell's_moment_μB": 0.2}, "moving_most_across_the_top": "N, 5.3 Å from the guest", "at_the_end": {"neighbours": {"N": {"count": 2, "shortest_Å": 1.92, "mean_Å": 1.96}, "O": {"count": 1, "shortest_Å": 1.89, "mean_Å": 1.89}, "Ti": {"count": 8, "shortest_Å": 2.52, "mean_Å": 2.94}}, "charge_e": 1.39, "volume_Å³": 10.1, "moment_μB": 0.0, "cell's_moment_μB": 0.2}, "jump_Å": 2.38, "neighbours_left_behind": 6, "other_atoms_that_moved_over_1_Å": ["Ti 1.7", "N 1.5", "Ti 1.3", "N 1.2"], "band": [[0.0, 0.0], [0.1, 0.0], [0.6, 0.86], [1.5, 1.26], [1.6, 0.96], [1.6, 0.09], [1.5, 0.07], [1.4, 0.37], [1.7, 0.24], [2.2, 0.21], [2.4, 0.14]], "band's_warnings": ["neb_end_point"], "other_bands'_tops_eV": ["1.26", "2.08 (unfinished)", "2.83 (unfinished)"], "moved_with_spin": false, "rise_in_the_cell's_pressure_from_start_to_top_GPa": -0.87}}, {"cell": 1, "solution_energy_eV": {"r²SCAN": 0.03, "PBEsol": -0.13, "RPBE": 0.54}, "barrier_eV": {"PBEsol": 0.95, "RPBE": 0.97}, "top_over_the_element_eV": {"r²SCAN": 1.26, "PBEsol": 0.82, "RPBE": 1.5}, "end_over_start_eV": {"r²SCAN": 0.78, "PBEsol": 0.7, "RPBE": 0.6}, "log10_of_the_hop's_rate_per_s": {"100 °C": {"r²SCAN": -3.7, "PBEsol": 0.1, "RPBE": -0.2, "spread": 3.8}, "400 °C": {"r²SCAN": 3.9, "PBEsol": 6.0, "RPBE": 5.9, "spread": 2.1}}, "in_r²SCAN": {"start's_distance_from_the_void_Å": 1.1, "at_the_start": {"neighbours": {"N": {"count": 3, "shortest_Å": 1.82, "mean_Å": 1.86}, "O": {"count": 1, "shortest_Å": 1.77, "mean_Å": 1.77}, "Ti": {"count": 6, "shortest_Å": 2.65, "mean_Å": 2.8}}, "charge_e": 2.49, "volume_Å³": 3.5, "moment_μB": 0.0, "cell's_moment_μB": 0.2, "atoms_near": "O -0.49 0.20 1.69; N 0.52 -1.45 -0.96; N 1.28 1.35 0.13; N -1.53 0.64 -0.91; Ti -0.09 2.39 -1.14; Ti -1.02 -0.53 -2.45; Ti -2.17 1.35 1.00; Ti 1.46 0.81 2.18; O 1.88 -1.10 1.93; Ti 1.92 -2.19 0.20; Ti -0.59 -2.93 -0.39; O -1.17 2.96 0.55; O -2.09 -2.20 -1.44; Ti 1.63 0.41 -2.91; N 0.44 -3.09 1.30; Ti 3.28 0.84 -0.17; O 3.30 -1.06 -0.48; Ti -1.62 -0.73 3.05; Ti -3.06 -1.81 0.27; N -3.09 -0.45 1.76"}, "host_atoms_displaced_over_1_Å_at_the_start": {"N": 1, "O": 1}, "rise_in_the_cell's_pressure_on_insertion_GPa": -0.02, "estimated_change_at_a_relaxed_volume_eV": {"solution_energy": 0.0, "barrier": 0.0}, "at_the_top": {"neighbours": {"N": {"count": 2, "shortest_Å": 1.79, "mean_Å": 1.83}, "Ti": {"count": 6, "shortest_Å": 2.62, "mean_Å": 2.81}}, "charge_e": 1.59, "volume_Å³": 8.7, "moment_μB": 0.0, "cell's_moment_μB": 0.5}, "moving_most_across_the_top": "the guest", "at_the_end": {"neighbours": {"N": {"count": 1, "shortest_Å": 1.8, "mean_Å": 1.8}, "O": {"count": 2, "shortest_Å": 1.8, "mean_Å": 1.81}, "Ti": {"count": 4, "shortest_Å": 2.46, "mean_Å": 2.78}}, "charge_e": 1.84, "volume_Å³": 7.7, "moment_μB": 0.0, "cell's_moment_μB": 0.4}, "jump_Å": 2.46, "neighbours_left_behind": 7, "other_atoms_that_moved_over_1_Å": ["O 1.3"], "band": [[0.0, 0.0], [0.1, 0.21], [0.1, 0.41], [0.9, 1.14], [1.4, 0.77], [1.9, 1.07], [2.5, 0.74]], "other_bands'_tops_eV": ["1.44", "1.44", "1.77", "1.76 (unfinished)", "2.37 (unfinished)"], "moved_with_spin": false, "rise_in_the_cell's_pressure_from_start_to_top_GPa": 0.22}}, {"cell": 2, "solution_energy_eV": {"r²SCAN": 0.32, "PBEsol": 0.17, "RPBE": 0.64}, "barrier_eV": {"r²SCAN": 1.62, "PBEsol": 1.68, "RPBE": 1.63}, "top_over_the_element_eV": {"r²SCAN": 1.94, "PBEsol": 1.85, "RPBE": 2.27}, "end_over_start_eV": {"r²SCAN": 0.75, "PBEsol": 0.81, "RPBE": 0.77}, "log10_of_the_hop's_rate_per_s": {"100 °C": {"r²SCAN": -9.0, "PBEsol": -9.8, "RPBE": -9.1, "spread": 0.8}, "400 °C": {"r²SCAN": 1.0, "PBEsol": 0.6, "RPBE": 0.9, "spread": 0.4}}, "in_r²SCAN": {"start's_distance_from_the_void_Å": 0.4, "at_the_start": {"neighbours": {"N": {"count": 2, "shortest_Å": 2.01, "mean_Å": 2.01}, "O": {"count": 4, "shortest_Å": 1.85, "mean_Å": 1.92}, "Ti": {"count": 6, "shortest_Å": 2.63, "mean_Å": 2.78}}, "charge_e": 2.56, "volume_Å³": 3.2, "moment_μB": 0.0, "cell's_moment_μB": 0.1}, "host_atoms_displaced_over_1_Å_at_the_start": {}, "rise_in_the_cell's_pressure_on_insertion_GPa": 0.76, "estimated_change_at_a_relaxed_volume_eV": {"solution_energy": -0.01, "barrier": 0.0}, "at_the_top": {"neighbours": {"N": {"count": 1, "shortest_Å": 1.86, "mean_Å": 1.86}, "O": {"count": 3, "shortest_Å": 1.81, "mean_Å": 1.82}, "Ti": {"count": 6, "shortest_Å": 2.75, "mean_Å": 2.94}}, "charge_e": 2.54, "volume_Å³": 3.8, "moment_μB": 0.0, "cell's_moment_μB": 0.2, "atoms_near": "O 1.80 0.14 0.07; O 0.22 0.30 -1.78; O -0.02 -0.51 1.76; N -1.59 0.96 0.15; O -0.13 -2.55 -0.19; Ti 1.86 0.23 2.01; Ti -2.09 0.04 1.83; Ti -1.56 1.38 -1.91; Ti 2.23 -0.61 -1.70; N 0.50 2.89 -0.37; O -2.23 -0.65 -1.98; Ti -0.81 -2.58 1.70; Ti -1.27 2.93 0.61; N -2.57 -1.71 1.14; Ti -0.60 -1.05 -3.08; Ti 1.49 2.21 -1.99; N 1.48 2.01 2.27; O 2.68 -2.28 -0.59"}, "moving_most_across_the_top": "the guest", "at_the_end": {"neighbours": {"N": {"count": 2, "shortest_Å": 1.91, "mean_Å": 1.93}, "O": {"count": 3, "shortest_Å": 1.85, "mean_Å": 1.89}, "Ti": {"count": 6, "shortest_Å": 2.65, "mean_Å": 2.84}}, "charge_e": 2.55, "volume_Å³": 3.5, "moment_μB": 0.0, "cell's_moment_μB": 0.8}, "jump_Å": 2.18, "neighbours_left_behind": 6, "other_atoms_that_moved_over_1_Å": ["Ti 2.0"], "band": [[0.0, 0.0], [0.1, 0.31], [0.1, 1.06], [0.2, 0.92], [0.2, 0.85], [0.7, 1.33], [1.2, 1.24], [1.4, 1.57], [1.8, 1.16], [2.2, 0.73], [2.2, 0.74]], "band's_warnings": ["neb_end_point"], "other_bands'_tops_eV": ["1.60", "1.87 (unfinished)", "2.18 (unfinished)", "2.34 (unfinished)"], "moved_with_spin": false, "rise_in_the_cell's_pressure_from_start_to_top_GPa": 0.04}}, {"cell": 2, "solution_energy_eV": {"r²SCAN": 0.36, "PBEsol": 0.17, "RPBE": 0.62}, "end_over_start_eV": {"PBEsol": 0.68, "RPBE": 0.64}, "log10_of_the_hop's_rate_per_s": {"100 °C": {"r²SCAN": 1.1, "PBEsol": 1.6, "RPBE": 1.0, "spread": 0.6}, "400 °C": {"r²SCAN": 6.6, "PBEsol": 6.9, "RPBE": 6.6, "spread": 0.3}}, "host_settled_by_eV": {"r²SCAN": 0.09}, "in_r²SCAN": {"start's_distance_from_the_void_Å": 0.6, "at_the_start": {"neighbours": {"N": {"count": 2, "shortest_Å": 1.9, "mean_Å": 1.91}, "O": {"count": 3, "shortest_Å": 1.85, "mean_Å": 1.88}, "Ti": {"count": 6, "shortest_Å": 2.57, "mean_Å": 2.82}}, "charge_e": 2.53, "volume_Å³": 3.4, "moment_μB": 0.0, "cell's_moment_μB": 0.5, "atoms_near": "O -0.79 -0.39 -1.63; O 0.76 -1.70 0.06; N -1.67 0.71 0.54; N 1.56 0.79 -0.78; O 0.64 0.24 1.81; Ti 1.36 -0.86 -2.01; Ti -1.21 0.55 2.40; Ti 2.44 0.87 1.07; Ti 0.50 -1.74 2.18; Ti -1.40 2.58 -0.37; Ti -2.90 -0.20 -0.85; N -1.42 -1.54 2.63; O -0.59 3.03 1.38; O 0.08 3.09 -1.46; Ti 1.30 1.90 -2.53"}, "host_atoms_displaced_over_1_Å_at_the_start": {}, "rise_in_the_cell's_pressure_on_insertion_GPa": 1.28, "estimated_change_at_a_relaxed_volume_eV": {"solution_energy": -0.01, "barrier": 0.0}, "at_the_top": {"neighbours": {"N": {"count": 2, "shortest_Å": 1.92, "mean_Å": 2.11}, "O": {"count": 4, "shortest_Å": 1.8, "mean_Å": 2.0}, "Ti": {"count": 6, "shortest_Å": 2.66, "mean_Å": 2.92}}, "charge_e": 2.55, "volume_Å³": 3.6, "moment_μB": 0.0, "cell's_moment_μB": 1.1, "atoms_near": "O 0.25 0.46 -1.72; O -1.86 -0.11 -0.16; N -0.05 -0.15 1.91; O 2.01 -0.19 -0.23; O -0.13 -2.27 -0.05; N -0.49 2.26 0.08; Ti -1.57 1.50 -1.53; Ti 1.91 -0.06 1.96; Ti -2.06 -0.05 2.07; Ti -0.18 -2.25 1.97; Ti 1.87 -2.26 -0.63; Ti 2.41 0.70 -2.02; O 0.75 -1.93 -2.54; O 2.13 1.88 1.63; Ti 0.51 2.84 1.55; Ti -2.75 -2.09 -0.16; N -2.32 -1.95 1.80; Ti 0.23 -0.14 -3.56"}, "moving_most_across_the_top": "the guest", "at_the_end": {"neighbours": {"N": {"count": 1, "shortest_Å": 1.92, "mean_Å": 1.92}, "O": {"count": 4, "shortest_Å": 1.8, "mean_Å": 1.93}, "Ti": {"count": 6, "shortest_Å": 2.79, "mean_Å": 2.9}}, "charge_e": 2.55, "volume_Å³": 3.5, "moment_μB": 0.0, "cell's_moment_μB": 2.1}, "jump_Å": 2.53, "neighbours_left_behind": 7, "other_atoms_that_moved_over_1_Å": [], "band": [[0.0, 0.0], [0.0, 0.19], [0.4, 0.48], [1.1, 0.49], [1.7, 0.7], [2.2, 0.86], [2.5, 0.64]], "other_bands'_tops_eV": ["0.86", "1.27", "1.39", "1.27 (unfinished)", "1.59 (unfinished)", "1.82 (unfinished)"], "moved_with_spin": false, "rise_in_the_cell's_pressure_from_start_to_top_GPa": 0.01}}, {"cell": 3, "solution_energy_eV": {"r²SCAN": -0.59, "PBEsol": -0.71, "RPBE": -0.07}, "barrier_eV": {"r²SCAN": 0.89, "RPBE": 0.75}, "top_over_the_element_eV": {"r²SCAN": 0.3, "PBEsol": 0.16, "RPBE": 0.68}, "end_over_start_eV": {"r²SCAN": 0.82, "PBEsol": 0.81, "RPBE": 0.72}, "log10_of_the_hop's_rate_per_s": {"100 °C": {"r²SCAN": 0.9, "PBEsol": 1.1, "RPBE": 2.7, "spread": 1.8}, "400 °C": {"r²SCAN": 6.5, "PBEsol": 6.6, "RPBE": 7.5, "spread": 1.0}}, "host_settled_in_another_run_by_eV": {"r²SCAN": 0.2}, "in_r²SCAN": {"start's_distance_from_the_void_Å": 2.0, "at_the_start": {"neighbours": {"O": {"count": 6, "shortest_Å": 1.83, "mean_Å": 1.91}, "Ti": {"count": 4, "shortest_Å": 2.65, "mean_Å": 2.79}}, "charge_e": 2.59, "volume_Å³": 3.1, "moment_μB": 0.0, "cell's_moment_μB": 0.5}, "host_atoms_displaced_over_1_Å_at_the_start": {"O": 1}, "rise_in_the_cell's_pressure_on_insertion_GPa": 0.22, "estimated_change_at_a_relaxed_volume_eV": {"solution_energy": 0.0, "barrier": 0.0}, "at_the_top": {"neighbours": {"O": {"count": 4, "shortest_Å": 1.77, "mean_Å": 1.82}, "Ti": {"count": 7, "shortest_Å": 2.83, "mean_Å": 2.99}}, "charge_e": 2.52, "volume_Å³": 3.7, "moment_μB": 0.0, "cell's_moment_μB": 0.2, "atoms_near": "O 1.08 -0.55 -1.29; O -1.26 0.78 0.96; O -0.40 -1.55 0.81; O 1.57 0.87 0.76; O -1.44 0.33 -1.81; Ti 0.76 -2.62 -0.75; Ti 1.43 2.32 -0.78; Ti -2.09 1.85 -0.61; Ti -2.05 -0.69 2.12; N -0.40 3.01 -0.22; Ti 3.03 -0.30 -0.23; Ti 1.00 -2.13 2.05; Ti -0.80 2.56 1.82; N 2.31 -2.29 0.60; O 0.64 1.63 3.03; O -0.97 -2.85 -1.82; O 1.88 1.55 -2.64"}, "moving_most_across_the_top": "the guest", "at_the_end": {"neighbours": {"O": {"count": 4, "shortest_Å": 1.78, "mean_Å": 1.82}, "Ti": {"count": 8, "shortest_Å": 2.66, "mean_Å": 2.96}}, "charge_e": 2.29, "volume_Å³": 4.9, "moment_μB": 0.0, "cell's_moment_μB": 0.3}, "jump_Å": 2.03, "neighbours_left_behind": 4, "other_atoms_that_moved_over_1_Å": ["O 1.7", "Ti 1.1"], "band": [[0.0, 0.0], [0.1, 0.33], [0.1, 0.35], [0.6, 0.49], [0.8, 0.48], [1.5, 0.92], [1.7, 0.79], [2.0, 0.78]], "band's_warnings": ["neb_end_point"], "other_bands'_tops_eV": ["1.53 (unfinished)", "2.53 (unfinished)", "2.73 (unfinished)"], "moved_with_spin": false, "rise_in_the_cell's_pressure_from_start_to_top_GPa": -0.05}}, {"cell": 3, "solution_energy_eV": {"r²SCAN": 0.81, "PBEsol": 0.52, "RPBE": 1.1}, "barrier_eV": {"r²SCAN": 1.4, "PBEsol": 1.31, "RPBE": 1.18}, "top_over_the_element_eV": {"r²SCAN": 2.2, "PBEsol": 1.83, "RPBE": 2.28}, "end_over_start_eV": {"r²SCAN": -0.4, "PBEsol": -0.34, "RPBE": -0.38}, "log10_of_the_hop's_rate_per_s": {"100 °C": {"r²SCAN": -6.0, "PBEsol": -4.8, "RPBE": -3.1, "spread": 2.9}, "400 °C": {"r²SCAN": 2.7, "PBEsol": 3.3, "RPBE": 4.3, "spread": 1.6}}, "in_r²SCAN": {"start's_distance_from_the_void_Å": 0.6, "at_the_start": {"neighbours": {"N": {"count": 3, "shortest_Å": 1.87, "mean_Å": 1.97}, "Ti": {"count": 8, "shortest_Å": 2.49, "mean_Å": 2.74}}, "charge_e": 1.13, "volume_Å³": 11.0, "moment_μB": 0.0, "cell's_moment_μB": 0.1, "atoms_near": "N 1.09 -1.52 -0.05; N -0.67 -0.69 -1.70; N 0.98 0.43 1.78; Ti 2.46 0.33 -0.07; Ti -1.29 0.47 2.18; Ti -2.53 -0.29 -0.60; Ti -0.92 1.18 -2.31; Ti -0.64 -2.62 -0.80; Ti 0.91 2.40 1.19; Ti 0.96 -1.55 2.19; O -2.15 1.76 -0.80; Ti 1.40 -1.28 -2.27; O -1.13 -1.56 2.57; O -2.50 -2.06 0.18; N -3.06 0.28 1.32; N -1.12 2.45 2.05; O 0.26 2.79 -2.02; N 2.86 0.29 -1.98; N 2.58 2.39 -0.04"}, "host_atoms_displaced_over_1_Å_at_the_start": {}, "rise_in_the_cell's_pressure_on_insertion_GPa": 0.52, "estimated_change_at_a_relaxed_volume_eV": {"solution_energy": -0.01, "barrier": -0.01}, "at_the_top": {"neighbours": {"N": {"count": 2, "shortest_Å": 1.94, "mean_Å": 2.12}, "O": {"count": 1, "shortest_Å": 1.79, "mean_Å": 1.79}, "Ti": {"count": 5, "shortest_Å": 2.49, "mean_Å": 2.73}}, "charge_e": 1.59, "volume_Å³": 8.8, "moment_μB": 0.0, "cell's_moment_μB": 0.1}, "moving_most_across_the_top": "the guest", "at_the_end": {"neighbours": {"N": {"count": 2, "shortest_Å": 1.85, "mean_Å": 1.96}, "O": {"count": 2, "shortest_Å": 1.79, "mean_Å": 1.81}, "Ti": {"count": 7, "shortest_Å": 2.61, "mean_Å": 2.74}}, "charge_e": 1.86, "volume_Å³": 6.9, "moment_μB": 0.0, "cell's_moment_μB": 0.6}, "jump_Å": 3.0, "neighbours_left_behind": 8, "other_atoms_that_moved_over_1_Å": [], "band": [[0.0, 0.0], [0.1, 0.28], [0.2, 0.47], [0.5, 0.74], [1.2, 1.12], [1.3, 1.0], [1.5, 1.33], [1.8, 1.2], [2.7, 0.06], [2.9, -0.46], [3.0, -0.38]], "band's_warnings": ["neb_end_point"], "other_bands'_tops_eV": ["1.38", "1.39", "1.86 (unfinished)", "1.87 (unfinished)", "1.87 (unfinished)"], "moved_with_spin": false, "rise_in_the_cell's_pressure_from_start_to_top_GPa": 0.26}}], "run_times": ["a search for paths on the learned potential PET-MAD-S 1.6 (121 atoms): 4,651 s on 16 vCPUs (Intel Xeon).", "r²SCAN relaxations and elastic bands in our DFT code, for a guest in a void, 14 runs (121 atoms): 38 to 101 s each on one H200.", "searches for saddles and their ends with a learned potential, and not DFT, 6 runs (121 atoms): 84 to 246 s each on one shared H100.", "searches for lower electronic states, and single points in r²SCAN, PBEsol and RPBE, in our DFT code, 12 runs (120 to 121 atoms): 40 to 299 s each on one H200.", "a search for paths on the learned potential PET-MAD-S 1.6, 2 runs (121 atoms): 2,956 to 4,039 s each on 4 vCPUs (AMD EPYC).", "r²SCAN relaxation of an element's crystal in our DFT code (1 atoms): 13 s on 8 vCPUs (AMD EPYC).", "PBEsol relaxation of an element's crystal in our DFT code (1 atoms): 9 s on 8 vCPUs (AMD EPYC).", "RPBE relaxation of an element's crystal in our DFT code (1 atoms): 11 s on 8 vCPUs (AMD EPYC)."]}